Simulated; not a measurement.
{"material": "amorphous SiO₂/largely crystalline HfO₂ with an oxide layer of 75% Zr and 25% Pm", "family": "dipole layers between amorphous silica and largely crystalline hafnia", "design": {"dopant": "Zr", "codopant": "Pm", "share": 25}, "added_cations_1e14_per_cm2": {"Pm": 1.81, "Zr": 5.44}, "method": "Learned potentials made this structure. NEP89 quenched the two films, and PET-MAD relaxed them, and then, with every mass set to 25 u, melted the middle of the stack at 5000 K, held it at 3200 K for 4.5 ps, cooled it to 1400 K in 9 ps and then to 100 K, and relaxed it. r²SCAN in our DFT code at 500 eV (PAW, Γ point, dipole correction) then relaxed it for up to 12 steps, towards 0.12 eV/Å. Atoms tagged 0 stayed where the potentials put them, and those tagged 2 moved as one body. The undoped stacks' and crystalline oxides' values were calculated beforehand in our DFT code, with the same PAW files. A threshold shift is the vacuum step of a blank, which is the same stack with a layer of HfO₂, less this stack's. The learned potential is poor for open 4f shells, so it melted La in place of Pm, and only the DFT relaxation tells the two apart. There Pm is trivalent, with its 4f electrons held in the core, so their levels are left out of the gap.", "check_against_measurements": "This method missed its check: for six elements, differences between mean shifts were 0.32 V off, where 0.25 was allowed and predicting no change gives 0.44. That supports a large change's direction, and not its size. The other quantities are unchecked. No measured shift was compared for Pm. No measured shift was compared for Zr.", "limits": "There is no silicon channel, gate metal or fixed charge, and the layer was put at the interface by hand. The potentials have no explicit long-range electrostatics. PET-MAD's energies favour large dipoles more than r²SCAN's do, so it probably exaggerates differences between layers. The slab's free faces can set its gap. The melt's height is fixed by an assumed volume for each oxide, which the added thickness mostly repeats.", "note": "This is one small glass. Its step scatters from glass to glass by 0.6 to 1.2 V, depending on the layer, so only the mean of many is a prediction. A state's shares are as our DFT code divides it among the atoms, and another division would give other shares.", "caution": "Some of these results are doubtful; see the notes after them.", "zero_of_the_shifts": "The blank only adds HfO₂ to HfO₂, which should shift nothing, yet its vacuum step lies 0.26 ± 0.05 V from that of the stack with no layer, for an unknown cause. So the zero of these shifts is unsure by about that much, and those from the blank were mostly more negative than the measured ones. This layer's mean shift is negative from the blank and positive from the stack with no layer, so the calculation doesn't show which way it moves a threshold.", "threshold_shift_of_all_cells_V": {"mean": -0.224, "standard_error": 0.069, "cells": 126, "mean_from_the_stack_with_no_layer": 0.037}, "r2SCAN": {"vacuum_step_hafnia_less_silica_eV": -2.071, "slab_gap_eV": 3.565, "highest_filled_state_shares": {"Si": 0.02, "O": 0.95, "Hf": 0.0, "Zr": 0.03, "Pm": 0.0}, "lowest_empty_state_shares": {"Si": 0.01, "O": 0.38, "Hf": 0.09, "Zr": 0.5, "Pm": 0.02}, "threshold_shift_V": 1.45, "largest_force_left_eV_per_angstrom": 0.079, "dopants": {"Pm": {"effective_coordination_number": 5.24, "oxygen_bond_angstrom": 2.405, "share_of_its_oxygens_on_Si": 0.64, "share_of_its_oxygens_on_Hf": 0.36}, "Zr": {"effective_coordination_number": 4.62, "oxygen_bond_angstrom": 2.045, "share_of_its_oxygens_on_Si": 0.67, "share_of_its_oxygens_on_Hf": 0.3}}, "Si_O_Si_bridges": 37, "oxygens_on_one_Si": 22, "O_O_bonds": 0}, "structure_from_the_learned_potentials": {"cell_angstrom": [10.5, 10.5, 30.0], "elements": "Si O O Si Si O O O O Si O O O Si O Si O Si O O O O Si O Si Si Si Si O O Si O O O Si Si Si Si O O O O Si O O O Si O O O O O O O O Si O O O O O O O O O Si O Si O Si O Si O O O Hf O O Hf O Hf Hf Hf O O Hf Hf O Hf O O O Hf O Hf O O O O O Hf Hf O O Hf O Hf O O O O O O Hf Hf O O Hf O O O O O Hf O Hf O O O Hf O Hf O O O Hf Hf O O Hf O O O O O O O Zr O O O O O O Zr Zr O O O Pm O Zr O Pm Zr O Zr", "tags": "01111010111010101101110001110011001101001000010100111111110111100010000121221121212121122221121111212221221111211112212212112222221221121211212111111111111111111111111", "positions_angstrom": [[6.169, 8.598, 8.765], [7.405, 5.252, 15.706], [10.297, 3.055, 10.161], [7.298, 1.02, 10.942], [2.092, 2.756, 16.282], [3.147, 6.063, 7.006], [6.154, 5.371, 10.914], [7.966, 6.501, 6.262], [5.416, 7.942, 10.038], [6.752, 3.755, 15.223], [2.271, 7.979, 14.236], [3.481, 0.656, 8.425], [9.355, 4.737, 12.534], [1.668, 5.991, 7.696], [7.396, 2.527, 11.543], [1.436, 3.488, 6.396], [3.716, 6.08, 10.924], [1.572, 2.142, 13.606], [7.749, 8.847, 8.956], [6.394, 4.101, 13.704], [5.736, 0.964, 10.356], [0.174, 9.385, 13.257], [9.06, 3.06, 6.742], [9.16, 4.525, 7.387], [2.323, 1.757, 8.613], [1.128, 7.995, 13.106], [10.457, 5.454, 13.453], [2.153, 6.347, 10.727], [2.502, 4.258, 5.383], [5.231, 5.897, 5.606], [8.784, 7.839, 9.727], [1.693, 7.611, 11.638], [0.892, 1.212, 9.134], [1.892, 6.64, 9.175], [5.214, 6.681, 11.038], [9.002, 5.407, 16.098], [6.396, 6.218, 6.749], [4.831, 2.232, 17.189], [6.425, 4.864, 7.687], [9.197, 1.808, 7.776], [0.715, 1.946, 16.477], [5.918, 7.503, 7.605], [6.14, 3.351, 7.11], [2.119, 2.193, 7.06], [5.834, 2.175, 8.179], [2.568, 2.939, 9.703], [3.899, 4.96, 6.033], [5.642, 0.868, 17.358], [10.445, 3.09, 5.802], [4.702, 3.563, 6.361], [1.255, 9.456, 16.358], [1.556, 5.404, 13.474], [1.324, 4.973, 10.95], [3.375, 1.764, 16.555], [5.287, 7.292, 12.525], [1.321, 3.389, 10.709], [5.225, 7.215, 15.045], [8.059, 7.2, 11.076], [7.493, 2.953, 6.227], [10.218, 7.089, 13.293], [7.591, 10.293, 11.964], [9.831, 8.75, 10.542], [0.006, 1.857, 13.906], [9.209, 6.753, 8.593], [0.376, 6.528, 6.775], [5.028, 0.92, 8.844], [8.646, 0.961, 9.995], [9.854, 1.72, 9.258], [5.696, 10.062, 8.344], [9.309, 6.097, 7.145], [1.32, 4.409, 7.756], [5.839, 8.128, 13.779], [7.324, 10.218, 22.799], [0.271, 8.771, 18.926], [2.07, 2.483, 24.564], [5.574, 3.854, 23.089], [1.892, 6.307, 20.69], [9.231, 0.236, 16.215], [3.826, 6.438, 24.192], [1.953, 8.816, 21.008], [2.074, 3.853, 23.091], [5.365, 9.933, 18.899], [9.073, 9.104, 23.092], [5.794, 1.028, 20.308], [5.577, 5.292, 24.615], [7.365, 2.276, 20.466], [0.24, 7.421, 20.552], [7.322, 7.692, 22.608], [0.326, 6.439, 24.192], [0.321, 7.691, 22.607], [9.074, 7.734, 24.565], [5.508, 8.828, 20.837], [2.04, 10.116, 19.487], [5.576, 0.043, 24.614], [1.872, 4.909, 19.032], [9.105, 8.863, 20.959], [0.208, 6.177, 18.774], [9.079, 3.606, 20.97], [2.071, 7.733, 24.567], [5.436, 3.287, 16.066], [2.073, 9.103, 23.093], [7.326, 6.439, 24.191], [3.819, 7.691, 22.608], [3.651, 0.683, 19.009], [0.324, 1.19, 24.189], [0.324, 10.217, 22.801], [0.379, 2.199, 20.54], [7.349, 6.355, 18.694], [2.102, 1.051, 20.907], [5.244, 5.738, 17.267], [0.32, 2.441, 22.605], [5.521, 3.553, 20.943], [9.228, 4.34, 17.272], [9.04, 4.865, 19.308], [7.28, 7.621, 20.448], [9.074, 0.042, 24.615], [3.817, 2.441, 22.606], [5.636, 4.971, 19.121], [0.326, 4.968, 22.802], [2.075, 0.042, 24.616], [2.256, 3.548, 20.63], [5.571, 2.484, 24.561], [3.713, 5.648, 19.276], [3.764, 7.31, 20.514], [2.077, 5.291, 24.617], [3.824, 1.19, 24.19], [9.071, 2.484, 24.561], [3.824, 4.967, 22.802], [5.572, 7.734, 24.563], [9.074, 3.855, 23.089], [8.22, 1.416, 18.587], [7.325, 1.19, 24.188], [3.823, 10.217, 22.802], [0.395, 0.787, 19.011], [4.587, 3.1, 18.572], [5.573, 9.105, 23.091], [3.956, 2.162, 20.45], [7.319, 2.443, 22.605], [7.318, 3.774, 19.083], [9.13, 10.228, 19.383], [9.075, 5.293, 24.615], [8.99, 6.349, 20.711], [7.325, 4.97, 22.799], [3.571, 8.681, 19.031], [7.4, 9.173, 19.045], [9.077, 1.042, 20.886], [1.752, 2.638, 12.098], [0.264, 0.139, 14.938], [10.066, 5.031, 14.987], [2.276, 4.089, 17.156], [7.454, 8.098, 13.862], [2.058, 6.726, 16.864], [5.164, 9.572, 13.974], [2.214, 0.723, 14.172], [7.446, 4.375, 12.015], [9.164, 2.083, 16.934], [7.914, 2.7, 15.525], [5.654, 6.349, 20.633], [2.235, 3.217, 14.705], [3.692, 9.699, 15.536], [9.128, 6.987, 16.496], [0.499, 7.743, 17.113], [5.494, 8.728, 17.236], [3.136, 5.751, 15.062], [6.458, 7.099, 16.735], [0.215, 3.584, 19.098], [8.739, 8.697, 12.315]]}, "structure_after_r2SCAN": {"cell_angstrom": [10.5, 10.5, 30.0], "elements": "Si O O Si Si O O O O Si O O O Si O Si O Si O O O O Si O Si Si Si Si O O Si O O O Si Si Si Si O O O O Si O O O Si O O O O O O O O Si O O O O O O O O O Si O Si O Si O Si O O O Hf O O Hf O Hf Hf Hf O O Hf Hf O Hf O O O Hf O Hf O O O O O Hf Hf O O Hf O Hf O O O O O O Hf Hf O O Hf O O O O O Hf O Hf O O O Hf O Hf O O O Hf Hf O O Hf O O O O O O O Zr O O O O O O Zr Zr O O O Pm O Zr O Pm Zr O Zr", "tags": "01111010111010101101110001110011001101001000010100111111110111100010000121221121212121122221121111212221221111211112212212112222221221121211212111111111111111111111111", "positions_angstrom": [[6.169, 8.598, 8.765], [7.077, 5.474, 15.719], [10.292, 3.078, 10.126], [7.268, 1.042, 10.951], [1.889, 2.888, 16.237], [3.147, 6.063, 7.006], [6.095, 5.341, 10.769], [7.966, 6.501, 6.262], [5.39, 7.958, 10.031], [6.495, 3.96, 15.197], [2.092, 7.994, 14.324], [3.481, 0.656, 8.425], [9.265, 4.768, 12.462], [1.668, 5.991, 7.696], [7.338, 2.531, 11.597], [1.436, 3.488, 6.396], [3.668, 6.116, 10.93], [1.485, 2.195, 13.568], [7.749, 8.847, 8.956], [6.243, 4.248, 13.65], [5.714, 0.973, 10.358], [0.044, 9.413, 13.318], [9.06, 3.06, 6.742], [9.16, 4.525, 7.387], [2.323, 1.757, 8.613], [0.979, 8.01, 13.143], [10.27, 5.489, 13.475], [2.107, 6.368, 10.742], [2.502, 4.258, 5.383], [5.231, 5.897, 5.606], [8.756, 7.822, 9.74], [1.618, 7.592, 11.71], [0.892, 1.212, 9.134], [1.892, 6.64, 9.175], [5.184, 6.66, 10.981], [8.686, 5.616, 16.07], [6.396, 6.218, 6.749], [4.581, 2.484, 17.18], [6.425, 4.864, 7.687], [9.197, 1.808, 7.776], [0.492, 2.118, 16.426], [5.918, 7.503, 7.605], [6.14, 3.351, 7.11], [2.119, 2.193, 7.06], [5.834, 2.175, 8.179], [2.561, 2.961, 9.683], [3.899, 4.96, 6.033], [5.464, 1.186, 17.428], [10.445, 3.09, 5.802], [4.702, 3.563, 6.361], [1.053, 9.581, 16.311], [1.354, 5.468, 13.639], [1.311, 4.983, 10.997], [3.157, 1.905, 16.569], [5.329, 7.198, 12.489], [1.31, 3.407, 10.683], [4.894, 7.353, 14.994], [7.969, 7.193, 11.071], [7.493, 2.953, 6.227], [10.052, 7.128, 13.288], [7.533, 10.306, 11.97], [9.774, 8.72, 10.614], [-0.101, 1.948, 13.826], [9.209, 6.753, 8.593], [0.376, 6.528, 6.775], [5.028, 0.92, 8.844], [8.631, 0.998, 10.022], [9.854, 1.72, 9.258], [5.696, 10.062, 8.344], [9.309, 6.097, 7.145], [1.32, 4.409, 7.756], [5.636, 8.177, 13.714], [6.991, 10.536, 22.771], [-0.059, 9.071, 18.883], [1.737, 2.801, 24.537], [5.241, 4.172, 23.062], [1.541, 6.615, 20.612], [9.012, 0.439, 16.225], [3.493, 6.756, 24.164], [1.618, 9.12, 20.98], [1.741, 4.171, 23.064], [5.048, 10.225, 18.85], [8.74, 9.423, 23.064], [5.487, 1.33, 20.295], [5.244, 5.611, 24.588], [7.042, 2.568, 20.442], [-0.11, 7.73, 20.527], [6.989, 8.011, 22.58], [-0.007, 6.758, 24.164], [-0.012, 8.01, 22.58], [8.741, 8.052, 24.537], [5.18, 9.136, 20.813], [1.728, 10.418, 19.461], [5.242, 0.361, 24.587], [1.541, 5.262, 18.887], [8.776, 9.178, 20.933], [-0.185, 6.493, 18.765], [8.772, 3.909, 20.944], [1.738, 8.051, 24.539], [5.147, 3.535, 16.023], [1.74, 9.422, 23.066], [6.992, 6.757, 24.163], [3.486, 8.01, 22.581], [3.354, 0.968, 19.019], [-0.009, 1.508, 24.162], [-0.009, 10.535, 22.774], [0.079, 2.518, 20.504], [6.991, 6.674, 18.631], [1.775, 1.345, 20.886], [4.863, 6.014, 17.227], [-0.013, 2.759, 22.578], [5.182, 3.864, 20.925], [8.901, 4.585, 17.279], [8.706, 5.154, 19.295], [6.941, 7.93, 20.416], [8.741, 0.361, 24.588], [3.484, 2.759, 22.578], [5.298, 5.266, 19.093], [-0.008, 5.287, 22.774], [1.742, 0.36, 24.588], [1.95, 3.842, 20.56], [5.238, 2.802, 24.533], [3.386, 5.916, 19.291], [3.427, 7.6, 20.491], [1.744, 5.609, 24.589], [3.491, 1.508, 24.162], [8.738, 2.802, 24.533], [3.491, 5.286, 22.774], [5.238, 8.052, 24.536], [8.741, 4.173, 23.062], [7.952, 1.746, 18.566], [6.992, 1.509, 24.16], [3.49, 10.535, 22.774], [0.077, 1.099, 18.987], [4.292, 3.384, 18.534], [5.24, 9.423, 23.063], [3.628, 2.479, 20.422], [6.986, 2.762, 22.577], [6.983, 4.09, 19.089], [8.81, 10.536, 19.36], [8.742, 5.611, 24.588], [8.63, 6.657, 20.691], [6.992, 5.288, 22.772], [3.245, 8.954, 19.003], [7.073, 9.483, 19.012], [8.755, 1.34, 20.87], [1.731, 2.62, 12.055], [0.035, 0.286, 14.935], [9.688, 5.116, 14.955], [2.036, 4.256, 17.072], [7.246, 8.199, 13.948], [1.713, 6.776, 17.044], [4.891, 9.596, 13.753], [2.064, 0.77, 14.178], [7.343, 4.404, 11.973], [8.932, 2.313, 16.914], [7.648, 2.905, 15.541], [5.331, 6.66, 20.602], [2.118, 3.282, 14.66], [3.448, 9.756, 15.341], [8.889, 7.195, 16.43], [0.203, 7.951, 17.131], [5.128, 9.024, 17.13], [2.892, 5.885, 15.242], [6.113, 7.359, 16.697], [-0.076, 3.918, 19.074], [8.603, 8.674, 12.342]]}, "notes_on_the_results": {"known_limit": "Where our DFT code holds a lanthanide's 4f shell in the core, it uses pslibrary's PAW files with an added f projector. That projector was set by agreement with VASP, so a repeat in VASP isn't wholly independent. "}, "run_times": ["melt and quench of 2 cells with the learned potential PET-MAD, 64 runs (167 atoms): 2,367 to 5,759 s each on 4 vCPUs (AMD EPYC, Intel Xeon).", "r²SCAN relaxation in our DFT code, 127 runs (167 atoms): 127 to 958 s each on 16 vCPUs (AMD EPYC, Intel Xeon).", "HSE06 single point in our DFT code, 4 runs (167 atoms): 510 to 1,216 s each on 16 vCPUs (AMD EPYC, Intel Xeon)."]}